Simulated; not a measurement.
{"formula": "C15H15NSe2", "space_group": "P-1", "property": "Bader charges", "method": {"name": "r²SCAN+rVV10, with Bader's analysis of the density", "program": "our DFT code", "known_error": "In our tests on over 100 crystals, our DFT code's and VASP's mean charges of an element differed by 0.01 e in the median, and by about 0.3 e at most, in perchlorates, where our DFT code's match a calculation with all the electrons."}, "notes": ["Sites are numbered by element in the order of the structure's list, and are given only where an element's atoms differ by 0.05 e or more.", "A Bader charge is not an oxidation state: in a salt it's usually smaller, and in an alloy it also counts how the atoms share the space.", "Our own script averages the atoms' charges, and gives any maximum of the density on a bond between two like atoms of a non-metal or metalloid to those atoms.", "The remaining notes are on the crystal's structure and ground state.", "In a crystal of molecules, the gap in r²SCAN+rVV10 was typically 35 to 45% narrower than by G₀W₀ in our tests."], "values": {"mean_charges_e": {"C": 0.0, "H": 0.07, "N": -1.32, "Se": 0.14}, "charges_of_unlike_sites_e": {"C1": -0.17, "C2": 0.58, "C3": -0.19, "C4": -0.04, "C5": -0.02, "C6": -0.18, "C7": -0.05, "C8": -0.02, "C9": 0.59, "C10": -0.04, "C11": -0.2, "C12": -0.05, "C13": -0.04, "C14": -0.05, "C15": -0.06, "H1": 0.05, "H2": 0.1, "H3": 0.09, "H4": 0.06, "H5": 0.07, "H6": 0.05, "H7": 0.07, "H8": 0.06, "H9": 0.08, "H10": 0.07, "H11": 0.05, "H12": 0.05, "H13": 0.07, "H14": 0.05, "H15": 0.06}, "mean_basin_volumes_Å3": {"C": 10.4, "H": 6.2, "N": 13.3, "Se": 29.8}}, "structure": {"cell": {"a": 8.255, "b": 8.909, "c": 9.431, "alpha": 100.81, "beta": 90.06, "gamma": 107.46}, "sites": [["C", "2i", 0.0309, 0.3075, 0.1074], ["C", "2i", 0.037, 0.25, 0.683], ["C", "2i", 0.1251, 0.7986, 0.4089], ["C", "2i", 0.1217, 0.14, 0.6998], ["C", "2i", 0.16, 0.2612, 0.1856], ["C", "2i", 0.1851, 0.4888, 0.3989], ["C", "2i", 0.2065, 0.1264, 0.1227], ["C", "2i", 0.2355, 0.349, 0.3225], ["C", "2i", 0.2478, 0.4597, 0.8199], ["C", "2i", 0.2799, 0.1973, 0.7749], ["C", "2i", 0.3037, 0.6325, 0.8963], ["C", "2i", 0.3242, 0.0767, 0.1917], ["C", "2i", 0.3453, 0.3595, 0.835], ["C", "2i", 0.3536, 0.2973, 0.3908], ["C", "2i", 0.398, 0.1625, 0.327], ["H", "2i", 0.0192, 0.2553, -0.0078], ["H", "2i", 0.05, 0.4705, 0.3788], ["H", "2i", 0.0568, 0.4372, 0.125], ["H", "2i", 0.0652, 0.0135, 0.6542], ["H", "2i", 0.1007, 0.7665, 0.5151], ["H", "2i", 0.1502, 0.0595, 0.0168], ["H", "2i", 0.1884, 0.9273, 0.4253], ["H", "2i", 0.2186, 0.5144, 0.5146], ["H", "2i", 0.2734, 0.6415, 1.0102], ["H", "2i", 0.3509, 0.1156, 0.7876], ["H", "2i", 0.3574, 0.9716, 0.1389], ["H", "2i", 0.4093, 0.3623, 0.4975], ["H", "2i", 0.4408, 0.6867, 0.8935], ["H", "2i", 0.469, 0.4074, 0.8931], ["H", "2i", 0.4893, 0.1259, 0.3842], ["N", "2i", 0.0992, 0.4052, 0.7436], ["Se", "2i", 0.1986, 0.7715, 0.8175], ["Se", "2i", 0.2927, 0.6931, 0.331]], "relaxed_in": "r²SCAN+rVV10", "starting_structure": "a measured one from the Crystallography Open Database"}, "ground_state": {"method": "r²SCAN+rVV10", "program": "our DFT code", "energy_above_hull_meV_per_atom": 176, "magnetic_order": "none"}, "run_times": {"this_property": ["Our DFT code, r²SCAN+rVV10 single point with Bader charges (66 atoms, 64 k-points): 49 s on 16 vCPUs (AMD EPYC)."]}}